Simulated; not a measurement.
{"formula": "NaCoS2", "space_group": "P-3m1", "property": "electric field gradients and quadrupole couplings", "method": {"name": "r²SCAN", "program": "dft", "known_error": "In our tests on 74 crystals, 83 quadrupole couplings of various elements lay typically 10% from the measured ones, and within 25% four times in five, though small ones can be far off."}, "notes": ["The gradients are for atoms at rest. Vzz is the tensor's principal value of largest size. A coupling is the size of eQVzz/h, for the isotope's tabulated quadrupole moment Q (Stone, IAEA, INDC(NDS)-0833, 2021).", "The remaining notes are on the crystal's structure and ground state.", "The gap in r²SCAN is typically 20 to 30% too narrow, by our tests."], "structure": {"cell": {"a": 3.425, "c": 6.354}, "sites": [["Na", "1a", 0, 0, 0], ["Co", "1b", 0, 0, 0.5], ["S", "2d", "1/3", "2/3", 0.3179]], "relaxed_in": "r²SCAN", "starting_structure": "a calculated one, made by putting other elements into a structure from the Materials Project or the Crystallography Open Database and relaxing it with the learned potential PET-OMat"}, "values": {"sites": {"Na": {"Vzz_1e21_V_per_m2": -0.87, "asymmetry": 0.0, "Vzz_axis": "along c", "isotope": "23Na", "quadrupole_coupling_size_MHz": 2.19, "highest_NQR_line_MHz": 1.09}, "Co": {"Vzz_1e21_V_per_m2": 1.58, "asymmetry": 0.0, "isotope": "59Co", "quadrupole_coupling_size_MHz": 16.0, "highest_NQR_line_MHz": 3.43}, "S": {"Vzz_1e21_V_per_m2": -2.59, "asymmetry": 0.0, "isotope": "33S", "quadrupole_coupling_size_MHz": 4.35, "highest_NQR_line_MHz": 2.17}}}, "ground_state": {"method": "r²SCAN", "program": "dft", "energy_above_hull_meV_per_atom": 0, "magnetic_order": "none"}, "run_times": {"this_property": ["r²SCAN single point with electric field gradients (4 atoms, 726 k-points): 4 s on 4 vCPUs (AMD EPYC)."]}}